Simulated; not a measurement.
{"formula": "C6H5Ag2ClO5S", "space_group": "P2_1/c", "property": "relaxed structure and formation energy", "method": {"name": "r²SCAN+rVV10", "program": "dft", "known_error": "On molecular and organic crystals with hydrogen in our tests, none with a Hubbard U, it put 14 formation energies 0.1 eV per atom below their measured enthalpies, and made volumes 5% too small, on average. Its competing phases and elements may have used any of our builds. Put on one zero, their energies agreed within 0.13 meV per atom in nine of ten, but about one magnetic run in fifty ended in another state."}, "notes": ["The hull is built from a list of measured and predicted phases of these elements, in the same method. Most of those were relaxed by a learned potential and then loosely by DFT, which in a few left the potential's cell as it was.", "In our tests the cohesive energies of 22 transition metals missed by 0.4 eV per atom on average, and a compound carries its elements' errors in proportion.", "The formation energy leaves out zero-point energy, which matters with so much hydrogen.", "An organic compound can lie far above the hull and still keep, since its bonds change only over high barriers.", "The groups are judged by their atoms' distances, and leave out bonds to metals.", "A label such as Ag1 counts that element's sites, in the structure's order.", "Our list of phases has no other structure of this formula, so none was compared.", "r²SCAN+rVV10 puts Cu's and Ag's filled d levels too high, so such a compound's gap is typically 0.6 to 1.1 eV too narrow, and can close."], "structure": {"cell": {"a": 9.465, "b": 10.874, "c": 9.112, "beta": 100.55}, "sites": [["Ag", "4e", 0.0619, 0.1379, 0.4504], ["Ag", "4e", 0.2568, 0.6166, 0.881], ["H", "4e", -0.0051, 0.1974, 0.1461], ["H", "4e", 0.1358, 0.6608, 0.6115], ["H", "4e", 0.3749, 0.0401, 0.0283], ["H", "4e", 0.4637, 0.7174, 0.3677], ["H", "4e", 0.4528, 0.1553, 0.6107], ["C", "4e", 0.0218, 0.6402, 0.5831], ["C", "4e", 0.0435, 0.0812, 0.8083], ["C", "4e", 0.0524, 0.1632, 0.0614], ["C", "4e", 0.189, 0.0466, 0.8538], ["C", "4e", 0.1961, 0.1272, 0.1001], ["C", "4e", 0.2642, 0.0691, 0.9976], ["O", "4e", 0.0303, 0.5591, 0.8264], ["O", "4e", 0.1983, 0.6361, 0.1702], ["O", "4e", 0.291, 0.0615, 0.6075], ["O", "4e", 0.4238, 0.559, 0.3127], ["O", "4e", 0.4679, 0.7023, 0.9167], ["S", "4e", 0.2826, 0.5275, 0.2287], ["Cl", "4e", 0.2888, 0.1534, 0.2808]], "relaxed_in": "r²SCAN+rVV10", "before_relaxation": {"source": "a measured one from the Crystallography Open Database", "space_group": "P2_1/c", "cell": {"a": 9.695, "b": 11.245, "c": 9.283, "beta": 100.76}, "sites": [["Ag", "4e", 0.0501, 0.1321, 0.4447], ["Ag", "4e", 0.2497, 0.6205, 0.8825], ["H", "4e", 0.0053, 0.1967, 0.1263], ["H", "4e", 0.1156, 0.6641, 0.6096], ["H", "4e", 0.3521, 0.0522, 0.0199], ["H", "4e", 0.462, 0.735, 0.375], ["H", "4e", 0.489, 0.148, 0.606], ["C", "4e", 0.0222, 0.6407, 0.5846], ["C", "4e", 0.042, 0.0855, 0.8079], ["C", "4e", 0.0502, 0.1612, 0.0572], ["C", "4e", 0.185, 0.0542, 0.8512], ["C", "4e", 0.1904, 0.1279, 0.0945], ["C", "4e", 0.2584, 0.0745, 0.9935], ["O", "4e", 0.0307, 0.5638, 0.8252], ["O", "4e", 0.1989, 0.6299, 0.1845], ["O", "4e", 0.2681, 0.0603, 0.6007], ["O", "4e", 0.4166, 0.538, 0.3034], ["O", "4e", 0.4537, 0.6991, 0.9184], ["S", "4e", 0.2745, 0.5185, 0.2268], ["Cl", "4e", 0.2794, 0.151, 0.2736]]}}, "values": {"formation_energy_eV_per_atom": -0.459, "energy_above_hull_meV_per_atom": 281, "cohesive_energy_eV_per_atom": 4.6, "band_gap_eV": 2.81, "gap_is_direct": true, "least_direct_gap_eV": 2.81, "density_g_per_cm3": 3.17, "volume_Å3_per_atom": 11.52, "magnetic_order": "none", "covalent_groups_of_non_metals_per_formula_unit": {"C6H3ClO4S": 1, "H2O": 1}, "dimensions_of_bonding": 2, "is_polar": false, "nearest_neighbours_Å": {"H–O": 0.98, "H–C": 1.08, "C–O": 1.32, "C–C": 1.38, "O–S": 1.45, "C–Cl": 1.74, "Ag–O": 2.17, "Ag–C": 2.4}, "neighbours": {"Ag1": "2 C at 2.40 and 2.54 Å, 4 O (1 at 2.42 and 3 at 2.51 Å) and 1 Cl at 2.87 Å [1 more C at 3.06 Å]", "Ag2": "4 O (1 at 2.17, 1 at 2.20 and 2 at 2.80 Å, the nearest two 170° apart) and 1 Cl at 3.11 Å [1 more O at 3.29 Å]", "H1, H2 and H3": "1 C at 1.08 to 1.09 Å", "H4 and H5": "1 O at 0.98 Å, facing 1 O at 1.81 to 1.84 Å (O–H···O 164 to 165°)", "C1 and C3": "1 H at 1.09 Å, 2 C at 1.40 to 1.41 Å (C–C–C 119 to 122°) and 1 Ag at 2.40 to 2.54 Å", "C2": "1 O at 1.32 Å and 2 C at 1.41 and 1.42 Å", "C4": "2 C at 1.39 and 1.42 Å (122° apart) and 1 S at 1.76 Å", "C5": "2 C at 1.38 and 1.40 Å (121° apart) and 1 Cl at 1.74 Å", "C6": "1 H at 1.08 Å and 2 C at 1.38 and 1.39 Å (C–C–C 120°)", "O1": "1 C at 1.32 Å and 3 Ag (1 at 2.20, 1 at 2.42 and 1 at 2.51 Å)", "O2 and O3": "1 S at 1.47 to 1.48 Å and 2 Ag at 2.51 to 2.80 Å", "O4": "1 S at 1.45 Å", "O5": "2 H at 0.98 Å (109° apart) and 1 Ag at 2.17 Å", "S": "3 O (1 at 1.45, 1 at 1.47 and 1 at 1.48 Å) and 1 C at 1.76 Å", "Cl": "1 C at 1.74 Å and 2 Ag at 2.87 and 3.11 Å"}, "shortest_distances_of_other_pairs_Å": {"Ag–S": 3.28, "Ag–Ag": 3.4}, "lowest_mixture_of_other_formulas": [{"formula": "(H3O)Cl·3H2O", "space_group": "P2_1", "share_of_atoms": 0.389, "formation_energy_eV_per_atom": -1.045, "structure_is_by_analogy": true}, {"formula": "C", "share_of_atoms": 0.231}, {"formula": "CO2", "space_group": "Pa-3", "share_of_atoms": 0.208, "formation_energy_eV_per_atom": -1.384, "structure_is_from": "the Materials Project"}, {"formula": "Ag5S2Cl", "space_group": "Pna2_1", "share_of_atoms": 0.141, "formation_energy_eV_per_atom": -0.257, "structure_is_by_analogy": true}, {"formula": "AgS2", "space_group": "Pa-3", "share_of_atoms": 0.022, "formation_energy_eV_per_atom": -0.093, "structure_is_by_analogy": true}, {"formula": "AgCl", "space_group": "Fm-3m", "share_of_atoms": 0.009, "formation_energy_eV_per_atom": -0.673, "structure_is_from": "the Materials Project"}], "energy_above_that_mixture_meV_per_atom": 281}, "measured": ["Measured at 295 K: a = 9.695 Å, b = 11.245 Å, c = 9.283 Å and β = 100.76° (Deng et al., Organometallics, 2011; COD 4064277). The relaxed volume is 7.3% smaller. In the measured cell, the relaxed fractional coordinates put every atom but H within 0.26 Å of its measured place, and every H within 0.38 Å. A measured place of H is often rough, above all where it was found with X-rays, which hardly see H and put it too near the atom that it is bonded to.", "Measured: volume 12.43 Å³/atom (295 K, diffraction)."], "notes_on_the_results": {"notes": ["DFT reaches this structure both by itself and after a learned potential has taken the relaxation's first steps. No distortion of lower symmetry was looked for, except any that an order of spins or orbitals brings, so the crystal may be unstable against one.", "Its volume ends 7% smaller than in the measured structure from which it began. The calculation leaves out thermal and zero-point expansion.", "Through its 4 O and 1 Cl, Ag1 shares a face with 1 Ag, edges with 2 Ag, and corners with 2 S. Through its 4 O and 1 Cl, Ag2 shares a face with 1 Ag, and edges with 1 Ag and 1 S. Through its 3 O, S shares an edge with 1 Ag, and corners with 2 Ag. That count leaves out C.", "The strongest bonds, judged by their lengths, form layers, and the shortest contact between those is H–O at 1.84 Å. Between atoms other than H it is O–O at 2.79 Å.", "The formation energy is relative to fcc Ag, H₂ molecules, graphite, O₂ molecules, orthorhombic S₈ and Cl₂ molecules.", "The relaxed crystal is itself among the listed phases, and the Materials Project or the COD lists a sample in its space group.", "No moments survive from a start with parallel spins.", "The band gap is direct, at the zone-boundary point k = (0.5, 0, 0). The valence bands are as high at Γ, to within 0.01 eV. Here k is in the reciprocal axes of the conventional cell."]}, "run_times": {"relaxation_and_ground_state": ["The learned potential PET-MAD, first guess at the structure, which DFT may not use (80 atoms): 30 s on 4 vCPUs (Intel Xeon).", "r²SCAN+rVV10 single point, 2 runs (80 atoms, 12 k-points, spin-polarised): 20 to 21 s each on 16 vCPUs (AMD EPYC).", "r²SCAN+rVV10 relaxation, 3 runs (80 atoms): from 31 s (48 k-points, 2 steps) to 45 s (8 k-points, 9 steps) on 16 vCPUs (AMD EPYC), summing to 1.9 min.", "r²SCAN+rVV10 single point with band energies, 2 runs (80 atoms, 12 k-points): 18 s (bands at 11 k-points) and 61 s (bands at 55 k-points) on 16 vCPUs (AMD EPYC).", "Together these used 65 vCPU-minutes."]}}